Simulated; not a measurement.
{"formula": "RaCeBr4", "space_group": "C2/c", "property": "band gap", "method": {"name": "HSE06, without phonons or spin–orbit coupling", "program": "dft", "known_error": "We have no test on such magnets, and in our tests on 44 magnetic insulators of 3d metals HSE06 missed the measured gap by 0.7 eV on average."}, "notes": ["Whether the gap is direct is judged in the zone of the magnetic cell, which is twice as large as the crystal's primitive cell and folds its bands.", "Spin–orbit coupling, which is left out, splits a partly filled f shell, and may change this gap markedly.", "The remaining notes are on the crystal's structure and ground state.", "Nearly all the compounds of Ra from which the hull is built are copies of like elements' compounds, so a missing competing phase is likelier than usual.", "r²SCAN+U can choose the wrong magnetic order, or give one to a crystal that really has none."], "values": {"band_gap_eV": 0.93, "gap_type": "indirect", "least_direct_gap_eV": 0.98, "band_gap_with_spin_orbit_eV": null, "sizes_of_the_largest_moments_within_atomic_spheres_μB": {"Ce": 1.04}}, "structure": {"cell": {"a": 9.896, "b": 14.387, "c": 7.1, "beta": 121.65}, "sites": [["Ra", "4e", 0, 0.1371, 0.25], ["Ce", "4e", 0, 0.5017, 0.25], ["Br", "8f", 0.1117, 0.3295, 0.5777], ["Br", "8f", 0.2077, 0.0615, 0.7826]], "relaxed_in": "r²SCAN+U (U = 1 eV on Ce)", "starting_structure": "a guess, made by putting other elements into another crystal's structure, with its cell estimated from like compounds, by learned potentials and a fit to DFT's volumes"}, "ground_state": {"method": "r²SCAN+U", "program": "dft", "energy_above_hull_meV_per_atom": 0, "band_gap_eV": 0.07, "band_gap_with_spin_orbit_eV": 0.07, "magnetic_order": "antiferromagnetic"}, "notes_on_the_results": {"notes": ["HSE06 with spin–orbit coupling isn't set up here for magnets. The change that the coupling makes in r²SCAN+U would leave a gap of 0.93 eV, but what it does to this partly filled shell there needn't hold in HSE06."]}, "run_times": {"this_property": ["HSE06 single point with band energies, 3 runs (24 atoms, 6 k-points, spin-polarised): from 57 min (bands at 2 k-points) to 2.8 h (bands at 7 k-points) on 32 vCPUs (Intel Xeon), summing to 6.2 h.", "PBEsol+U single point, 2 runs (24 atoms, 4 k-points, spin-polarised): 68 s to 3.3 min each on 4 vCPUs (Intel Xeon).", "PBEsol+U single point (24 atoms, 4 k-points, spin-polarised): 8.3 min on 16 vCPUs (Intel Xeon).", "PBEsol+U search for the lowest filling of the orbitals (24 atoms, 4 k-points, spin-polarised, light settings): 8.8 min on 4 vCPUs (Intel Xeon).", "Together these used 201 vCPU-hours."]}}